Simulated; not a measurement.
{"series": "ZrO2 with 4 X on cation sites, in a cell of 32 formula units, as a (001) film at -2% strain", "what_changes": "the element X", "about": "These values are gathered from the members' own records, and the series may have further members that aren't given here. A pair of members is compared in the methods that have both. The methods disagree on it if two put it in opposite orders, each by more than any stated margin, and it's otherwise too close to tell if one is within that margin. Signs are counted likewise. A percentage is null where the mean size is within the margin. Agreement between methods doesn't show that they're right.", "quantities": [{"quantity": "the monoclinic (P2₁/c) phase's energy over that of the polar phase in the film's named orientation, in meV per formula unit", "methods_and_checks": ["DFT, from structures that the learned potential PET-MAD proposed. Each semilocal functional has its own relaxations, and any other method is a single point on those of r²SCAN+rVV10. A film is a bulk cell, strained from its own composition's stress-free polar phase. This phase takes its lowest orientation on that plane in r²SCAN+rVV10, while the polar one that it's set against isn't turned. The other methods mostly keep that orientation, which needn't be their lowest. The nearest checks against measurements follow, for r²SCAN+rVV10. The tetragonal phase's energy over the monoclinic's at 0 K, against the heats of that change in hot HfO2 and ZrO2: 28% too high on 2 values (mark 30%); the change is 98% off. This missed our marks. Whether the dopants with which one lab found a high remanent polarisation (Y, La, Sr, Ba, Nd, Sm and Er) favour polar over monoclinic HfO2, at 6.25%, more than those with a low one (Al, Ga, In, Mg, Co and Ni): 42 of 42 pairs go the right way. This met our marks. The order within either group wasn't tested. Which way HfO2's phases move with more Y, Sr, Ba, Mg or Ce, against experiment: 5 of 6 go the right way. This met our marks. The wrong one is Mg's."], "members": [{"member": "Ce", "note": "Its own record lists a doubt. The cell that is listed as the monoclinic phase is strongly distorted, and lies 44% of the way to the tetragonal phase.", "r²SCAN": -17.5, "PBEsol": -16.3, "LDA": -4.9, "HSE06": -30.4}, {"member": "Ti", "r²SCAN+rVV10": -33.9, "r²SCAN": -46.4, "PBEsol": -50.0, "LDA": -37.4, "HSE06": -56.4}]}, {"quantity": "the tetragonal (P4₂/nmc) phase's energy over that of the polar phase in the film's named orientation, in meV per formula unit", "methods_and_checks": ["DFT, from structures that the learned potential PET-MAD proposed. Each semilocal functional has its own relaxations, and any other method is a single point on those of r²SCAN+rVV10. A film is a bulk cell, strained from its own composition's stress-free polar phase. This phase takes its lowest orientation on that plane in r²SCAN+rVV10, while the polar one that it's set against isn't turned. The other methods mostly keep that orientation, which needn't be their lowest. The nearest checks against measurements follow, for r²SCAN+rVV10. The tetragonal phase's energy over the monoclinic's at 0 K, against the heats of that change in hot HfO2 and ZrO2: 28% too high on 2 values (mark 30%); the change is 98% off. This missed our marks. Whether the dopants with which one lab found a high remanent polarisation (Y, La, Sr, Ba, Nd, Sm and Er) favour polar over monoclinic HfO2, at 6.25%, more than those with a low one (Al, Ga, In, Mg, Co and Ni): 42 of 42 pairs go the right way. This met our marks. The order within either group wasn't tested. Which way HfO2's phases move with more Y, Sr, Ba, Mg or Ce, against experiment: 5 of 6 go the right way. This met our marks. The wrong one is Mg's."], "members": [{"member": "Ce", "r²SCAN+rVV10": -8.4, "r²SCAN": -1.6, "PBEsol": -12.0, "LDA": -34.0, "HSE06": 1.3}, {"member": "Ti", "r²SCAN+rVV10": 14.0, "r²SCAN": 12.5, "PBEsol": 14.6, "HSE06": 6.9}]}, {"quantity": "the best-oriented polar phase's energy over that of the polar phase in the film's named orientation, in meV per formula unit", "methods_and_checks": ["DFT, from structures that the learned potential PET-MAD proposed. Each semilocal functional has its own relaxations, and any other method is a single point on those of r²SCAN+rVV10. A film is a bulk cell, strained from its own composition's stress-free polar phase. This phase takes its lowest orientation on that plane in r²SCAN+rVV10, while the polar one that it's set against isn't turned. The other methods mostly keep that orientation, which needn't be their lowest. The nearest checks against measurements follow, for r²SCAN+rVV10. The tetragonal phase's energy over the monoclinic's at 0 K, against the heats of that change in hot HfO2 and ZrO2: 28% too high on 2 values (mark 30%); the change is 98% off. This missed our marks. Whether the dopants with which one lab found a high remanent polarisation (Y, La, Sr, Ba, Nd, Sm and Er) favour polar over monoclinic HfO2, at 6.25%, more than those with a low one (Al, Ga, In, Mg, Co and Ni): 42 of 42 pairs go the right way. This met our marks. The order within either group wasn't tested. Which way HfO2's phases move with more Y, Sr, Ba, Mg or Ce, against experiment: 5 of 6 go the right way. This met our marks. The wrong one is Mg's."], "members": [{"member": "Ce", "r²SCAN+rVV10": -23.9, "r²SCAN": -22.7, "PBEsol": -23.0, "LDA": -24.5, "HSE06": -20.5}, {"member": "Ti", "r²SCAN+rVV10": -14.1, "r²SCAN": -6.4, "PBEsol": -15.8, "LDA": -21.2, "HSE06": -16.7}], "agreement": {"margin": 2.0, "all methods": {"on_each_member's_sign": {"agree": 2, "disagree": 0}, "on_each_pair's_order": {"agree": 1, "disagree": 0}}, "r²SCAN against r²SCAN+rVV10": {"on_each_member's_sign": {"agree": 2, "disagree": 0}, "on_each_pair's_order": {"agree": 1, "disagree": 0}, "mean_difference": 4.45, "mean_absolute_difference_as_percent_of_the_mean_size": 23.4, "mean_absolute_difference_in_changes_between_members_as_percent_of_their_mean_size": 66.3}, "PBEsol against r²SCAN+rVV10": {"on_each_member's_sign": {"agree": 2, "disagree": 0}, "on_each_pair's_order": {"agree": 1, "disagree": 0}, "mean_difference": -0.4, "mean_absolute_difference_as_percent_of_the_mean_size": 6.8, "mean_absolute_difference_in_changes_between_members_as_percent_of_their_mean_size": 26.5}, "LDA against r²SCAN+rVV10": {"on_each_member's_sign": {"agree": 2, "disagree": 0}, "on_each_pair's_order": {"agree": 1, "disagree": 0}, "mean_difference": -3.85, "mean_absolute_difference_as_percent_of_the_mean_size": 20.3, "mean_absolute_difference_in_changes_between_members_as_percent_of_their_mean_size": 66.3}, "HSE06 against r²SCAN+rVV10": {"on_each_member's_sign": {"agree": 2, "disagree": 0}, "on_each_pair's_order": {"agree": 1, "disagree": 0}, "mean_difference": 0.4, "mean_absolute_difference_as_percent_of_the_mean_size": 15.8, "mean_absolute_difference_in_changes_between_members_as_percent_of_their_mean_size": 61.2}}}, {"quantity": "the polar phase's gap, in eV", "methods_and_checks": ["DFT, from structures that the learned potential PET-MAD proposed. Each semilocal functional has its own relaxations, and any other method is a single point on those of r²SCAN+rVV10. A film is a bulk cell, strained from its own composition's stress-free polar phase. The gap counts a defect's level. The nearest checks against measurements follow. The HSE06 gap, against a film of Hf0.5Zr0.5O2: 6% too high on 1 value (mark 10%). This met our marks."], "members": [{"member": "Ce", "r²SCAN+rVV10": 2.39, "r²SCAN": 2.35, "PBEsol": 2.1, "LDA": 2.16, "HSE06": 3.99}, {"member": "Ti", "r²SCAN+rVV10": 3.37, "r²SCAN": 3.35, "PBEsol": 2.98, "LDA": 3.0, "HSE06": 4.63}], "agreement": {"margin": 0.03, "all methods": {"on_each_member's_sign": {"agree": 2, "disagree": 0}, "on_each_pair's_order": {"agree": 1, "disagree": 0}}, "r²SCAN against r²SCAN+rVV10": {"on_each_member's_sign": {"agree": 2, "disagree": 0}, "on_each_pair's_order": {"agree": 1, "disagree": 0}, "mean_difference": -0.03, "mean_absolute_difference_as_percent_of_the_mean_size": 1.0, "mean_absolute_difference_in_changes_between_members_as_percent_of_their_mean_size": 2.0}, "PBEsol against r²SCAN+rVV10": {"on_each_member's_sign": {"agree": 2, "disagree": 0}, "on_each_pair's_order": {"agree": 1, "disagree": 0}, "mean_difference": -0.34, "mean_absolute_difference_as_percent_of_the_mean_size": 11.8, "mean_absolute_difference_in_changes_between_members_as_percent_of_their_mean_size": 10.2}, "LDA against r²SCAN+rVV10": {"on_each_member's_sign": {"agree": 2, "disagree": 0}, "on_each_pair's_order": {"agree": 1, "disagree": 0}, "mean_difference": -0.3, "mean_absolute_difference_as_percent_of_the_mean_size": 10.4, "mean_absolute_difference_in_changes_between_members_as_percent_of_their_mean_size": 14.3}, "HSE06 against r²SCAN+rVV10": {"on_each_member's_sign": {"agree": 2, "disagree": 0}, "on_each_pair's_order": {"agree": 1, "disagree": 0}, "mean_difference": 1.43, "mean_absolute_difference_as_percent_of_the_mean_size": 49.7, "mean_absolute_difference_in_changes_between_members_as_percent_of_their_mean_size": 34.7}}}, {"quantity": "the barrier to uniform reversal by the tetragonal structure, in meV per formula unit", "methods_and_checks": ["DFT, from structures that the learned potential PET-MAD proposed. Each semilocal functional has its own relaxations, and any other method is a single point on those of r²SCAN+rVV10. A film is a bulk cell, strained from its own composition's stress-free polar phase. A barrier is its top over the starting state, so it leaves out the larger climb from any lower structure on the way. Barriers have no measured values. The nearest checks against measurements follow, for r²SCAN+rVV10. The steepest slope of a uniform reversal's energy against its polarisation, on the route where it's least, against the coercive fields along c of (111) HfO2 films with Ce, Y or Zr: 7.7 times as large on 5 values (mark 50%). This missed our marks. Films switch by nuclei and moving walls."], "members": [{"member": "Ce", "r²SCAN+rVV10": 25.6, "r²SCAN": 25.7, "PBEsol": 21.4, "LDA": 16.1, "HSE06": 22.9}, {"member": "Ti", "r²SCAN+rVV10": 53.8, "r²SCAN": 51.3, "PBEsol": 51.5, "LDA": 44.8, "HSE06": 46.9}], "agreement": {"margin": 2.0, "all methods": {"on_each_member's_sign": {"agree": 2, "disagree": 0}, "on_each_pair's_order": {"agree": 1, "disagree": 0}}, "r²SCAN against r²SCAN+rVV10": {"on_each_member's_sign": {"agree": 2, "disagree": 0}, "on_each_pair's_order": {"agree": 1, "disagree": 0}, "mean_difference": -1.2, "mean_absolute_difference_as_percent_of_the_mean_size": 3.3, "mean_absolute_difference_in_changes_between_members_as_percent_of_their_mean_size": 9.2}, "PBEsol against r²SCAN+rVV10": {"on_each_member's_sign": {"agree": 2, "disagree": 0}, "on_each_pair's_order": {"agree": 1, "disagree": 0}, "mean_difference": -3.25, "mean_absolute_difference_as_percent_of_the_mean_size": 8.2, "mean_absolute_difference_in_changes_between_members_as_percent_of_their_mean_size": 6.7}, "LDA against r²SCAN+rVV10": {"on_each_member's_sign": {"agree": 2, "disagree": 0}, "on_each_pair's_order": {"agree": 1, "disagree": 0}, "mean_difference": -9.25, "mean_absolute_difference_as_percent_of_the_mean_size": 23.3, "mean_absolute_difference_in_changes_between_members_as_percent_of_their_mean_size": 1.8}, "HSE06 against r²SCAN+rVV10": {"on_each_member's_sign": {"agree": 2, "disagree": 0}, "on_each_pair's_order": {"agree": 1, "disagree": 0}, "mean_difference": -4.8, "mean_absolute_difference_as_percent_of_the_mean_size": 12.1, "mean_absolute_difference_in_changes_between_members_as_percent_of_their_mean_size": 14.9}}}, {"quantity": "the barrier to uniform reversal across the cation planes, in meV per formula unit", "methods_and_checks": ["DFT, from structures that the learned potential PET-MAD proposed. Each semilocal functional has its own relaxations, and any other method is a single point on those of r²SCAN+rVV10. A film is a bulk cell, strained from its own composition's stress-free polar phase. A barrier is its top over the starting state, so it leaves out the larger climb from any lower structure on the way. Barriers have no measured values. The nearest checks against measurements follow, for r²SCAN+rVV10. The steepest slope of a uniform reversal's energy against its polarisation, on the route where it's least, against the coercive fields along c of (111) HfO2 films with Ce, Y or Zr: 7.7 times as large on 5 values (mark 50%). This missed our marks. Films switch by nuclei and moving walls."], "members": [{"member": "Ce", "note": "Its own record lists a doubt. In LDA the band across the cation planes settled on another way than in r²SCAN+rVV10, so its top (125.3 meV per formula unit) isn't counted as this route's barrier.", "r²SCAN+rVV10": 118.6, "r²SCAN": 129.3, "PBEsol": 122.8, "HSE06": 147.2}, {"member": "Ti", "r²SCAN+rVV10": 85.2, "r²SCAN": 95.2, "PBEsol": 87.8, "LDA": 87.4, "HSE06": 109.4}], "agreement": {"margin": 2.0, "all methods": {"on_each_member's_sign": {"agree": 2, "disagree": 0}, "on_each_pair's_order": {"agree": 1, "disagree": 0}}, "r²SCAN against r²SCAN+rVV10": {"on_each_member's_sign": {"agree": 2, "disagree": 0}, "on_each_pair's_order": {"agree": 1, "disagree": 0}, "mean_difference": 10.4, "mean_absolute_difference_as_percent_of_the_mean_size": 10.2, "mean_absolute_difference_in_changes_between_members_as_percent_of_their_mean_size": 2.1}, "PBEsol against r²SCAN+rVV10": {"on_each_member's_sign": {"agree": 2, "disagree": 0}, "on_each_pair's_order": {"agree": 1, "disagree": 0}, "mean_difference": 3.4, "mean_absolute_difference_as_percent_of_the_mean_size": 3.3, "mean_absolute_difference_in_changes_between_members_as_percent_of_their_mean_size": 4.8}, "HSE06 against r²SCAN+rVV10": {"on_each_member's_sign": {"agree": 2, "disagree": 0}, "on_each_pair's_order": {"agree": 1, "disagree": 0}, "mean_difference": 26.4, "mean_absolute_difference_as_percent_of_the_mean_size": 25.9, "mean_absolute_difference_in_changes_between_members_as_percent_of_their_mean_size": 13.2}}}, {"quantity": "the barrier on the lowest free path found, in meV per formula unit", "methods_and_checks": ["DFT, from structures that the learned potential PET-MAD proposed. Each semilocal functional has its own relaxations, and any other method is a single point on those of r²SCAN+rVV10. A film is a bulk cell, strained from its own composition's stress-free polar phase. A barrier is its top over the starting state, so it leaves out the larger climb from any lower structure on the way. On a free path the rows of atoms needn't reverse in step, so its barrier depends on the cell's size. The main method is r²SCAN+rVV10. The other methods have only the saddle that is highest in the main one. Barriers have no measured values. The nearest checks against measurements follow, for r²SCAN+rVV10. The steepest slope of a uniform reversal's energy against its polarisation, on the route where it's least, against the coercive fields along c of (111) HfO2 films with Ce, Y or Zr: 7.7 times as large on 5 values (mark 50%). This missed our marks. Films switch by nuclei and moving walls."], "members": [{"member": "Ce", "r²SCAN+rVV10": 19.4, "r²SCAN": 20.6, "PBEsol": 15.1, "LDA": 8.2, "HSE06": 18.3}, {"member": "Ti", "note": "Its own record lists a doubt. In PET-MAD the free path passes through a structure 49 meV per formula unit below both polar states. The barrier that is given counts from the start, and the climb out of that structure is larger.", "r²SCAN+rVV10": 20.7, "r²SCAN": 22.2, "PBEsol": 18.6, "LDA": 21.6, "HSE06": 24.7}], "agreement": {"margin": 2.0, "all methods": {"on_each_member's_sign": {"agree": 2, "disagree": 0}, "on_each_pair's_order": {"agree": 0, "disagree": 0, "too_close_to_tell": 1}}, "r²SCAN against r²SCAN+rVV10": {"on_each_member's_sign": {"agree": 2, "disagree": 0}, "on_each_pair's_order": {"agree": 0, "disagree": 0, "too_close_to_tell": 1}, "mean_difference": 1.35, "mean_absolute_difference_as_percent_of_the_mean_size": 6.7, "mean_absolute_difference_in_changes_between_members_as_percent_of_their_mean_size": null}, "PBEsol against r²SCAN+rVV10": {"on_each_member's_sign": {"agree": 2, "disagree": 0}, "on_each_pair's_order": {"agree": 0, "disagree": 0, "too_close_to_tell": 1}, "mean_difference": -3.2, "mean_absolute_difference_as_percent_of_the_mean_size": 16.0, "mean_absolute_difference_in_changes_between_members_as_percent_of_their_mean_size": null}, "LDA against r²SCAN+rVV10": {"on_each_member's_sign": {"agree": 2, "disagree": 0}, "on_each_pair's_order": {"agree": 0, "disagree": 0, "too_close_to_tell": 1}, "mean_difference": -5.15, "mean_absolute_difference_as_percent_of_the_mean_size": 30.2, "mean_absolute_difference_in_changes_between_members_as_percent_of_their_mean_size": null}, "HSE06 against r²SCAN+rVV10": {"on_each_member's_sign": {"agree": 2, "disagree": 0}, "on_each_pair's_order": {"agree": 0, "disagree": 0, "too_close_to_tell": 1}, "mean_difference": 1.45, "mean_absolute_difference_as_percent_of_the_mean_size": 12.7, "mean_absolute_difference_in_changes_between_members_as_percent_of_their_mean_size": null}}}, {"quantity": "the polarisation that reverses by the tetragonal structure, in μC/cm²", "methods_and_checks": ["DFT, from structures that the learned potential PET-MAD proposed. Each semilocal functional has its own relaxations, and any other method is a single point on those of r²SCAN+rVV10. A film is a bulk cell, strained from its own composition's stress-free polar phase. The nearest checks against measurements follow, for r²SCAN+rVV10. The polarisation by the tetragonal route, against spontaneous ones inferred from Y-doped HfO2 films: 12% off on 3 values (mark 20%). This met our marks. That polarisation, against √3 times the remanent one of (111) HfO2 films with Ce, Y or Zr: 2.1 times as large on 5 values (mark 20%); the changes are 46% off; 2 of 2 go the right way. This missed our marks. A remanent value counts only the part of a film that is polar and switches."], "members": [{"member": "Ce", "r²SCAN+rVV10": 53.2, "r²SCAN": 51.9, "PBEsol": 53.0, "LDA": 52.7}, {"member": "Ti", "r²SCAN+rVV10": 62.3, "r²SCAN": 59.2, "PBEsol": 63.1, "LDA": 64.7}], "agreement": {"margin": 0.3, "all methods": {"on_each_member's_sign": {"agree": 2, "disagree": 0}, "on_each_pair's_order": {"agree": 1, "disagree": 0}}, "r²SCAN against r²SCAN+rVV10": {"on_each_member's_sign": {"agree": 2, "disagree": 0}, "on_each_pair's_order": {"agree": 1, "disagree": 0}, "mean_difference": -2.2, "mean_absolute_difference_as_percent_of_the_mean_size": 3.8, "mean_absolute_difference_in_changes_between_members_as_percent_of_their_mean_size": 19.8}, "PBEsol against r²SCAN+rVV10": {"on_each_member's_sign": {"agree": 2, "disagree": 0}, "on_each_pair's_order": {"agree": 1, "disagree": 0}, "mean_difference": 0.3, "mean_absolute_difference_as_percent_of_the_mean_size": 0.9, "mean_absolute_difference_in_changes_between_members_as_percent_of_their_mean_size": 11.0}, "LDA against r²SCAN+rVV10": {"on_each_member's_sign": {"agree": 2, "disagree": 0}, "on_each_pair's_order": {"agree": 1, "disagree": 0}, "mean_difference": 0.95, "mean_absolute_difference_as_percent_of_the_mean_size": 2.5, "mean_absolute_difference_in_changes_between_members_as_percent_of_their_mean_size": 31.9}}}, {"quantity": "the polarisation that reverses across the cation planes, in μC/cm²", "methods_and_checks": ["DFT, from structures that the learned potential PET-MAD proposed. Each semilocal functional has its own relaxations, and any other method is a single point on those of r²SCAN+rVV10. A film is a bulk cell, strained from its own composition's stress-free polar phase. The nearest checks against measurements follow, for r²SCAN+rVV10. The polarisation by the tetragonal route, against spontaneous ones inferred from Y-doped HfO2 films: 12% off on 3 values (mark 20%). This met our marks. That polarisation, against √3 times the remanent one of (111) HfO2 films with Ce, Y or Zr: 2.1 times as large on 5 values (mark 20%); the changes are 46% off; 2 of 2 go the right way. This missed our marks. A remanent value counts only the part of a film that is polar and switches."], "members": [{"member": "Ce", "r²SCAN+rVV10": 70.2, "r²SCAN": 70.8, "PBEsol": 71.0, "LDA": 73.1}, {"member": "Ti", "r²SCAN+rVV10": 64.7, "r²SCAN": 66.9, "PBEsol": 64.5, "LDA": 65.1}], "agreement": {"margin": 0.3, "all methods": {"on_each_member's_sign": {"agree": 2, "disagree": 0}, "on_each_pair's_order": {"agree": 1, "disagree": 0}}, "r²SCAN against r²SCAN+rVV10": {"on_each_member's_sign": {"agree": 2, "disagree": 0}, "on_each_pair's_order": {"agree": 1, "disagree": 0}, "mean_difference": 1.4, "mean_absolute_difference_as_percent_of_the_mean_size": 2.1, "mean_absolute_difference_in_changes_between_members_as_percent_of_their_mean_size": 29.1}, "PBEsol against r²SCAN+rVV10": {"on_each_member's_sign": {"agree": 2, "disagree": 0}, "on_each_pair's_order": {"agree": 1, "disagree": 0}, "mean_difference": 0.3, "mean_absolute_difference_as_percent_of_the_mean_size": 0.7, "mean_absolute_difference_in_changes_between_members_as_percent_of_their_mean_size": 18.2}, "LDA against r²SCAN+rVV10": {"on_each_member's_sign": {"agree": 2, "disagree": 0}, "on_each_pair's_order": {"agree": 1, "disagree": 0}, "mean_difference": 1.65, "mean_absolute_difference_as_percent_of_the_mean_size": 2.4, "mean_absolute_difference_in_changes_between_members_as_percent_of_their_mean_size": 45.5}}}]}